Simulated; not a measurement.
{"formula": "Y2RhAu3Ga4", "space_group": "P-4m2", "property": "plasma frequency and Fermi velocity", "method": {"name": "r²SCAN", "program": "The DFT code and BoltzTraP2 26.3.1", "known_error": "In our tests on 28 metals, its plasma frequencies missed the measured ones by 13% in the median and were mostly too high, most of all in the magnets Fe and FeSn, at 1.7 and 2.6 times the measured."}, "notes": ["BoltzTraP2 interpolated the bands from 693 irreducible k-points. The sums over the Fermi surface are at 300 K, without spin–orbit coupling. The plasma frequency is Drude's, unscreened. All electrons are taken to have one mean free path λ, which isn't calculated. Correlations that make electrons heavier are left out."], "values": {"plasma_frequency_eV": 4.5, "rms_fermi_velocity_1e5_m_per_s": 5.85, "resistivity_times_mean_free_path_1e-16_ohm_m2": 14.8, "lowest_plasma_frequency_eV": 4.29, "highest_plasma_frequency_eV": 4.6, "resistivity_times_mean_free_path_along_best_axis_1e-16_ohm_m2": 13.8, "resistivity_times_mean_free_path_along_worst_axis_1e-16_ohm_m2": 17.1}, "structure": {"cell": {"a": 4.124, "c": 11.104}, "sites": [["Y", "2g", 0, 0.5, 0.245], ["Rh", "1a", 0, 0, 0], ["Au", "1b", 0.5, 0.5, 0], ["Au", "2g", 0, 0.5, 0.6444], ["Ga", "1c", 0.5, 0.5, 0.5], ["Ga", "1d", 0, 0, 0.5], ["Ga", "2g", 0, 0.5, 0.8683]], "relaxed_in": "r²SCAN", "starting_structure": "a calculated one from the Alexandria database"}, "ground_state": {"method": "r²SCAN", "program": "dft", "energy_above_hull_meV_per_atom": 48, "magnetic_order": "none"}, "notes_on_the_results": {"notes": ["The plasma frequency is 4.60 eV in the ab plane and 4.29 along c, with a root mean square of 4.50. On their own k-mesh, these sums have 0.43 states per eV and atom at the Fermi level.", "The resistivity times λ is 13.8 × 10⁻¹⁶ Ω m² in the ab plane and 17.1 along c, with a harmonic mean of 14.8."]}, "run_times": {"this_property": ["r²SCAN single point with band energies (10 atoms, 256 k-points, bands at 50 k-points): 25 s on 4 vCPUs (AMD EPYC).", "r²SCAN single point with band energies, 6 runs (10 atoms, 256 k-points): from 15 s (bands at 115 k-points) to 36 s (bands at 320 k-points) on 16 vCPUs (AMD EPYC), summing to 2.5 min.", "BoltzTraP2, band interpolation and Boltzmann transport, 4 runs (10 atoms, 7 bands): from 4 s (50 irreducible k-points) to 6 s (693 irreducible k-points) on 4 vCPUs (AMD EPYC), summing to 20 s.", "Together these used 44 vCPU-minutes."]}}